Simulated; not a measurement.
{"formula": "ScAg4Zn5", "space_group": "P4/mmm", "property": "orbital make-up of the electronic states", "method": {"name": "r²SCAN, with Löwdin's projections of the states", "program": "our DFT code", "known_error": "In our tests on 61 crystals, our DFT code and VASP agreed within 0.05 eV on a centre and 1 point on a share nine times in ten, but another choice of orbitals often changes a share by 10 to 60% of itself, and typically moves a centre by 0.1 eV, or by 0.3 for an early metal's d and 0.7 for a metal's p."}, "notes": ["Our DFT code projects the states on free atoms' orbitals, made orthogonal by Löwdin's method, and our own script averages over energy, so counts and shares are approximate.", "A shell's centre is the mean energy of the middle 80% of its filled states, over all its element's atoms, and its marks are the means around their 10% and 90% points. Its count includes its share of the bonds, so a formally empty shell has one too.", "In our tests against measurement (in arXiv:1505.05245 and arXiv:2007.11150), r²SCAN put the d states of Zn and Cd 1.6 to 3.2 eV too high.", "Energies are from the Fermi level, and states are counted down to −12 eV, or −17 for Sc 3d and Zn 3d. A shell may have gaps between its marks, so its centre is a mean and needn't be a level. Weight in a distant band can pull a mark far out, and the centre too.", "Densities of states are of both spins, and are converged to about 5%, except beside narrow peaks and in dips. Those at the Fermi level are averaged over about 0.1 eV, so beside a steep edge they take in its tail.", "The d shell of Sc is wide enough to take in part of the neighbours' states, so its weight in the filled states and at the Fermi level can be too high."], "caution": "Some of these results are doubtful; see the notes after them.", "structure": {"cell": {"a": 3.143, "c": 16.274}, "sites": [["Sc", "1a", 0, 0, 0], ["Ag", "2g", 0, 0, 0.2104], ["Ag", "2g", 0, 0, 0.4035], ["Zn", "1d", 0.5, 0.5, 0.5], ["Zn", "2h", 0.5, 0.5, 0.1148], ["Zn", "2h", 0.5, 0.5, 0.3065]], "relaxed_in": "r²SCAN", "starting_structure": "a calculated one from the Alexandria database"}, "values": {"filled_shells": {"Sc 3d": {"electrons_per_atom": 2.3, "centre_eV": -1.51, "lower_mark_eV": -4.7, "upper_mark_eV": -0.2}, "Ag 4d": {"electrons_per_atom": 9.9, "centre_eV": -5.36, "lower_mark_eV": -6.9, "upper_mark_eV": -4.4}, "Zn 3d": {"electrons_per_atom": 10.0, "centre_eV": -7.68, "lower_mark_eV": -8.1, "upper_mark_eV": -6.9}}, "states_at_the_fermi_level_per_eV_per_atom": 0.36, "mean_states_per_eV_per_atom_in_ranges_from_the_fermi_level": {"−1.5 to 0 eV": 0.35, "−0.3 to 0 eV": 0.36, "0 to 0.3 eV": 0.34, "0 to 1.5 eV": 0.31}, "shares_at_the_fermi_level_percent": {"Sc 3d": 37, "Ag 4d": 4, "Zn 3d": 1, "the rest": 58}, "states_at_the_fermi_level_per_eV_per_atom_of_its_element": {"Sc 3d": 1.31, "Ag 4d": 0.037, "Zn 3d": 0.007}}, "ground_state": {"method": "r²SCAN", "program": "our DFT code", "energy_above_hull_meV_per_atom": 64, "magnetic_order": "antiferromagnetic", "kind_of_order_is_decided_in_this_method": false}, "notes_on_the_results": {"notes": ["Within 1.5 eV of the Fermi level the density of states, per eV and atom and averaged over about 0.1 eV, is highest (0.38) at −0.05 eV. Within 1.5 eV of the Fermi level it is lowest (0.25) at +1.20 eV.", "The rest of the states lies in shells that aren't named, such as most elements' outer s, or in no orbital, as between the atoms. At the Fermi level it is so large that the named shells are a poor description. Most metals' empty p shells aren't projected on, so their neighbours' counts and shares take in part of that weight.", "The remaining notes are on the crystal's structure and ground state.", "The magnetic order is undecided, since the lowest states are too close to rank with confidence. DFT often gives a metal weak moments that the real one lacks, so this one's may not be real."]}, "run_times": {"this_property": ["Our DFT code, r²SCAN single point with density of states (20 atoms, 363 k-points, 1,323-point k-mesh for the density of states, spin-polarised): 74 s on 16 vCPUs (AMD EPYC)."]}}